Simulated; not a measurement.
{"formula": "BaTiO3", "space_group": "Amm2", "property": "point defect", "of": {"defect": "interstitial Ba"}, "method": {"name": "HSE06 supercell at one k-point, with the atoms relaxed from where r²SCAN left them after a search in PBEsol, and corrected for its size, with r²SCAN's changes of energy in a larger supercell of 130 atoms", "program": "VASP 6.6.1, with our DFT code for the band gap and the permittivities, and pydefect 0.10.1 for the correction", "known_error": "This sort of defect wasn't checked systematically, but donors' levels deeper than 0.1 eV were 0.3 eV from measured ones on average, and anion vacancies' 0.5 eV; those tests had no larger supercell and no relaxation in the hybrid."}, "notes": ["Charges from +2 to 0 were calculated, in a supercell of 60 atoms whose images lie 9.8 Å apart. There, at one mean-value k-point, away from Γ, VASP relaxed 13 defect structures with PBEsol, and then, with r²SCAN, the best at each charge that the defect held. A relaxation stops, often at its first step in the second functional, once it is predicted to gain under 4 meV more in the first or 8 meV in the second, and that gain is counted. One that runs out of steps may have up to 50 meV left. The size correction (after Kumagai and Oba) uses a static permittivity taken as 22 to over 200 by axis. In our DFT code's perturbation theory with r²SCAN a polar vibration is imaginary, at 74i cm⁻¹, so the crystal has no static permittivity of its own, and that vibration is taken as real and very soft.", "Only its likeliest places were calculated, so a lower one may have been missed. Only the nearest neighbours are listed, so longer bonds may be left out.", "In such a compound of Ti, HSE06's gap may be too wide as well as too narrow, and the levels' depths err with it.", "The remaining notes are on the crystal's structure and ground state.", "The gap in r²SCAN is typically 20 to 30% too narrow, by our tests."], "caution": "Some of these results are doubtful; see the notes after them.", "values": {"host_band_gap_eV": 3.92, "stable_charges": null, "transition_levels": [{"charges": "+2/+1", "above_valence_band_eV": 3.37, "below_conduction_band_eV": 0.54}, {"charges": "+1/0", "above_valence_band_eV": null, "below_conduction_band_eV": null}], "capture_of_a_carrier": {"charge_before": 1, "captures": "hole", "zero_phonon_line_eV": 3.37, "relaxation_energy_eV": 1.12, "mean_phonon_energy_meV": 71, "huang_rhys_factor": 15.8, "classical_barrier_to_nonradiative_capture_eV": 1.13, "emission_peak_if_radiative_eV": 2.25, "emission_width_at_300_K_eV": 0.71}}, "structure": {"cell": {"a": 3.963, "b": 5.716, "c": 5.749}, "sites": [["Ba", "2a", 0, 0, 0], ["Ti", "2b", 0.5, 0, 0.4844], ["O", "2a", 0, 0, 0.5181], ["O", "4e", 0.5, 0.243, 0.2713]], "relaxed_in": "r²SCAN", "starting_structure": "a measured one from the Crystallography Open Database"}, "ground_state": {"method": "r²SCAN", "program": "our DFT code", "energy_above_hull_meV_per_atom": 0, "magnetic_order": "none"}, "notes_on_the_results": {"notes": ["By its imaginary polar vibration the perfect crystal would distort at 0 K, and these numbers are for the undistorted form.", "VASP then relaxed the perfect cell and two of the defect's structures in HSE06, on the same lattice. The perfect cell's atoms moved by up to 0.03 Å, which gained 0.11 eV, and the defect's structures were given the same moves beforehand. The valence-band top is the perfect cell's highest level, moved by r²SCAN's step from its k-point to the true top. The gap of 3.92 eV is HSE06's by our DFT code on r²SCAN's structure, plus the 0.17 eV by which relaxing widened it at the cell's k-point.", "The study in r²SCAN has these doubts. A separate search, for the crystal's doping limits, found this defect lower in the first supercell, with a formation energy at the valence-band top of 2.88 eV at a charge of +3. So which charges are stable isn't settled, nor is any level or energy that this undercuts. The hybrid started only from its structures, so a level beside a charge of +3 isn't settled here either.", "With r²SCAN, VASP also relaxed the states that are stable or nearly so in a larger supercell, of 130 atoms whose images lie 12.6 Å apart, and corrected them likewise. That changed their energies by −0.28 eV at +2 and −0.30 eV at +1. HSE06 wasn't run in that cell, and its energies at those charges are given the same changes.", "As the Fermi level rises through the gap, the defect's charge seems to go from +2 to +1, then 0. (+2/+1) lies 3.37 eV above the valence-band top and 0.54 eV below the conduction-band bottom. (+1/0) isn't settled: at a charge of 0, a further electron may well be held like the one before it, but this method can't show by how much. It isn't known whether the defect can turn negative.", "Counting from the valence-band top, the study from r²SCAN's energies, in HSE06's gap of 3.75 eV on r²SCAN's structure, has (+2/+1) at 3.44 eV; (+1/0) not settled. That study's energy at a charge of +1 isn't plain r²SCAN's, whose self-interaction tends to spread a carrier. The trapped electron's energy is taken from its orbital, as calculated in the same structure without that carrier.", "At a charge of +2, it has 5 O at 2.33 to 2.85 Å and 1 Ba at 2.65 Å, and one Ba atom has moved 1.2 Å away from it. At a charge of +1, with one unpaired electron and 75% of the atoms' spin on one Ti, it has 5 O at 2.36 to 2.86 Å and 1 Ba at 2.65 Å, and one Ba atom has moved 1.3 Å away from it.", "The defect's own relaxation in HSE06 gained 0.05 eV at +2 and 0.11 eV at +1. With self-interaction taken out, the study in r²SCAN traps an electron 0.31 eV from the conduction-band bottom, at a charge of +1. Methods can differ by half an eV or more on such a carrier, even on one structure.", "At a charge of +1 the defect can capture a hole from the valence-band top, which frees 3.37 eV. The atoms then move, by 3.8 amu^½ Å in mass-weighted distance, and give 1.12 eV to phonons, so the emission peaks at 2.25 eV. Of that relaxation, 0.35 eV is the correction for the cell's size, mostly for the ions' polarisation beyond it. The motion and its forces are only those within the cell. By the forces that set off that motion, the phonons' mean energy is 71 meV, and so the Huang–Rhys factor is 16. That makes the band 0.67 eV wide at half its height in the cold, and 0.71 eV at 300 K. The two states' parabolas cross 1.1 eV up, which is the classical barrier to capture without light. Any error in HSE06's gap passes into these energies. Stiff modes rule the phonons' mean energy, so the Huang–Rhys factor is a lower bound. In our one test, HSE06 put the emission of C in GaN 0.6 eV too low."]}, "run_times": {"this_property": ["Our DFT code, r²SCAN single point, 2 runs (5 atoms): 5 s (128 k-points) and 9 s (600 k-points) on 4 vCPUs (AMD EPYC).", "Our DFT code, HSE06 single point with band energies (5 atoms, 128 k-points, bands at 1 k-point): 14 s on 16 vCPUs (AMD EPYC).", "Our DFT code, r²SCAN single point with band energies (5 atoms, 250 k-points, bands at 4 k-points): 5 s on 4 vCPUs (AMD EPYC).", "Our DFT code, r²SCAN DFPT Γ-point phonons, permittivity and Born charges with their ground state (5 atoms, 128 k-points, further k-points of its own for the field's response): 18 s on 4 vCPUs (AMD EPYC).", "pydefect, finite-size charge corrections, 22 runs: 2 to 19 s each on 4 vCPUs, summing to 89 s.", "Its runs, timed or not, include those on the perfect crystal, and the semilocal search for the defect's structures."]}}